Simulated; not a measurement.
{"formula": "Tl2PrBiS4", "space_group": "P2/m", "property": "effective masses", "method": {"name": "r²SCAN+rVV10 without spin–orbit coupling or phonons, as the bare bands' conductivity masses, averaged over each edge's carriers at 300 K", "program": "Our DFT code and BoltzTraP2 26.3.1 (and our DFT code for the ground state's spin–orbit coupling)", "known_error": "We have no test with 4f electrons in the core, and in our tests on two lead chalcogenides, of whose gaps spin–orbit coupling takes much, masses without it were about four times the measured ones or more."}, "notes": ["A carrier's mass is the harmonic mean over directions.", "The distance to the next band is the least at one k-point, among the states within 0.1 eV of the edge.", "Real 4f levels, which are left out, can lie within the gap, and then take the place of a band edge.", "Coordinates of k are in the reciprocal axes of the conventional cell.", "The remaining notes are on the crystal's structure and ground state.", "Pr is calculated as trivalent, with its 4f electrons held in the core, so their moment and levels are left out. Its PAW file is pslibrary's, regenerated with an added f projector that was set by agreement with VASP.", "The ground state's two gaps alone don't show whether spin–orbit coupling has inverted the bands.", "Without spin–orbit coupling, the gap in r²SCAN+rVV10 of a compound of Pb, Bi or Po can be far wider than the real one, as it is in PbTe and Bi₂Te₃.", "With spin–orbit coupling a gap in r²SCAN+rVV10 is usually too narrow, unless the bands are inverted, so it needn't be nearer the real one than the gap without."], "caution": "Some of these results are doubtful; see the notes after them.", "structure": {"cell": {"a": 7.18, "b": 4.139, "c": 7.77, "beta": 107.94}, "sites": [["Tl", "1a", 0, 0, 0], ["Tl", "1e", 0.5, 0.5, 0], ["Pr", "1f", 0, 0.5, 0.5], ["Bi", "1g", 0.5, 0, 0.5], ["S", "2m", 0.2393, 0, 0.7101], ["S", "2n", 0.2651, 0.5, 0.2894]], "relaxed_in": "r²SCAN+rVV10", "starting_structure": "a calculated one from the Alexandria database"}, "values": {"electron_mass_mₑ": 0.26, "electron_masses_by_direction_mₑ": {"along b": 0.19, "along [101]": 0.21, "at 5° from [10−1]": 0.75}, "electron_density_of_states_mass_mₑ": 0.42, "effective_density_of_conduction_states_at_300_K_per_cm3": 7e+18, "conduction_bottom_at": "Γ", "distance_to_the_next_conduction_band_eV": 0.35, "hole_mass_mₑ": 0.42, "hole_masses_by_direction_mₑ": {"at 6° from the normal to the ab plane": 0.3, "along b": 0.51, "at 6° from a": 0.54}, "hole_density_of_states_mass_mₑ": 0.42, "effective_density_of_valence_states_at_300_K_per_cm3": 6.8e+18, "valence_top_at": "zone-boundary point k = (0, 0, 0.5)", "distance_to_the_next_valence_band_eV": 1.06}, "ground_state": {"method": "r²SCAN+rVV10", "program": "Our DFT code, and our DFT code for spin–orbit coupling", "energy_above_hull_meV_per_atom": 8, "magnetic_order_without_4f_moments": "none"}, "notes_on_the_results": {"notes": ["Spin–orbit coupling, which is left out, takes much of r²SCAN+rVV10's gap, so the real masses may be far from these, and even several times lighter.", "Spin–orbit coupling, which is left out, may take much of so narrow a gap or invert it, which would make these masses false.", "The remaining notes are on the crystal's structure and ground state.", "The earlier builds can't add it with PAW files that hold 4f electrons in the core. The two runs' gaps are 0.47 eV with the coupling and 1.05 eV without it. The gap with the coupling is given as it stands, so its difference from the ground state's own gap includes the change of PAW data."]}, "run_times": {"this_property": ["Our DFT code, r²SCAN+rVV10 single point with band energies, 5 runs (8 atoms, 48 k-points): from 6 s (bands at 75 k-points) to 12 s (bands at 320 k-points) on 16 vCPUs (Intel Xeon), summing to 48 s.", "BoltzTraP2, band interpolation and Boltzmann transport (8 atoms, 3 bands, 561 irreducible k-points): 5 s on 4 vCPUs (AMD EPYC).", "Together these used 13 vCPU-minutes."]}}